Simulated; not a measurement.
{"formula": "V2O5", "space_group": "C2/m", "property": "point defect", "of": {"defect": "Ti on V's site"}, "method": {"name": "r²SCAN+rVV10 supercell at one k-point, searched from several starting structures in PBEsol, relaxed in VASP, given its energies by single points in our DFT code, corrected for its size, and set against HSE06's band edges", "program": "VASP 6.6.1 for the supercells' structures, with our DFT code for their energies, our DFT code for the band edges and the permittivity, and pydefect 0.10.1 for the correction", "known_error": "Twenty-four acceptors' levels were 0.26 eV from measured ones on average, and mostly too deep; formation energies were 0.5 eV off for Schottky and Frenkel pairs, nearly all in halides, and a like calculation of neutral oxygen vacancies was 0.8 eV off. All those tests but the oxygen vacancies' had VASP's energies for the supercells, and not our DFT code's. The cells weren't relaxed again in our DFT code, which would usually change the energies only slightly. A capture's relaxation and emission peak are more sensitive to that."}, "notes": ["Charges from +3 to −1 were calculated, in a supercell of 70 atoms whose images lie 10.4 Å apart. There, at one mean-value k-point, away from Γ, VASP relaxed 17 defect structures with PBEsol, and then, with r²SCAN+rVV10, the best at each charge that the defect held. A relaxation stops, often at its first step in the second functional, once it is predicted to gain under 4 meV more in the first or 8 meV in the second, and that gain is counted. One that runs out of steps may have up to 50 meV left. The size correction (after Kumagai and Oba) uses a static permittivity of 5 to 25 by axis.", "Where Ti has a partly filled d or f shell, its levels are less sure, since r²SCAN misplaces such a shell.", "This Ti has no valence electron left to give once the defect's charge is −1, so at +1 the further holes are on the host's atoms, some of which may have formed a new bond. Only the nearest neighbours are listed, so longer bonds may be left out. In such a compound of V, HSE06's gap may be too wide as well as too narrow, and the levels' depths err with it. The edges' error also passes into the formation energies of charged states, and of those with a shallow or localised carrier.", "The remaining notes are on the crystal's structure and ground state.", "The gap in r²SCAN+rVV10 is typically 20 to 30% too narrow, by our tests."], "caution": "Some of these results are doubtful; see the notes after them.", "values": {"host_band_gap_eV": 3.14, "stable_charges": [2, 1, -1], "transition_levels": [{"charges": "+2/+1", "above_valence_band_eV": 1.19, "below_conduction_band_eV": 1.95}, {"charges": "+1/-1", "above_valence_band_eV": 1.46, "below_conduction_band_eV": 1.67}], "formation_energy_with_fermi_level_at_valence_band_top_eV": {"+2": -0.7, "+1": null, "0": 2.24, "-1": 3.42}, "formation_energy_with_fermi_level_in_mid_gap_eV": 1.86, "growth_for_these_energies": {"chemical_potentials_from_elements_at_0_K_eV": {"Ti": -7.99, "V": -6.04}, "in_equilibrium_with": ["solid V₃O₇ from the Materials Project", "solid TiO₂ from the Materials Project"]}, "unpaired_electrons": {"+2": 1, "+1": null, "-1": 0}, "capture_of_a_carrier": {"charge_before": 0, "captures": "electron", "zero_phonon_line_eV": 1.96, "relaxation_energy_eV": null, "mean_phonon_energy_meV": null, "huang_rhys_factor": null, "classical_barrier_to_nonradiative_capture_eV": null, "emission_peak_if_radiative_eV": null, "emission_width_at_300_K_eV": null}}, "structure": {"cell": {"a": 11.509, "b": 3.539, "c": 4.241, "beta": 90.38}, "sites": [["V", "4i", 0.1483, 0, 0.1091], ["O", "2a", 0, 0, 0], ["O", "4i", 0.1467, 0, 0.4811], ["O", "4i", 0.3186, 0, 0.9988]], "relaxed_in": "r²SCAN+rVV10", "starting_structure": "a calculated one from the Materials Project"}, "ground_state": {"method": "r²SCAN+rVV10", "program": "our DFT code", "energy_above_hull_meV_per_atom": 15, "magnetic_order": "none"}, "notes_on_the_results": {"notes": ["Aligned by the mean electrostatic potential, HSE06's valence-band top lies 0.67 eV below r²SCAN+rVV10's, and its conduction-band bottom 0.59 eV above r²SCAN+rVV10's, whose gap is 1.87 eV with the supercell's settings. Unless it is said below, a deep level stays put while those edges move, so its depth changes by that edge's shift.", "The formation energies and levels are from single points in our DFT code with r²SCAN+rVV10, at the same k-point, on the structures that VASP relaxed: the perfect cell's and the defect's at charges of +3, +2, +1, 0 and −1. The elements' energies are our DFT code's too, as the chemical potentials are. The structures, the spins, the orbitals that decide which states count and the relaxation that follows a capture are VASP's. So are r²SCAN's own gap and band edges above.", "The level (+1/−1) takes more than one electron at once (negative U), and there the charge 0 lies 0.28 eV higher.", "At a charge of −1, it has 4 O at 1.68 to 1.94 Å, where V had 4 O at 1.58 to 1.87 Å. At a charge of +1, it has 6 O at 1.87 to 1.95 Å, where V had 5 O at 1.58 to 2.02 Å, and lies 0.7 Å off the site, and one O atom has moved 1.4 Å off its site. At a charge of +2, with one unpaired electron and 87% of the atoms' spin on two O, it has 6 O at 1.85 to 2.10 Å, where V had 5 O at 1.58 to 2.02 Å, and lies 0.9 Å off the site, and one O atom has moved 1.4 Å off its site.", "By these energies the crystal can't form from O₂ at 1000 K and 1 bar (−1.10 eV for O), so the growth that needs the least of that gas is taken, whether or not it is the best.", "At a charge of 0 the defect can capture an electron from the conduction-band bottom, which frees 1.96 eV. The energy that the atoms then give to phonons is too sensitive to the small forces that were left on the initial structure, so it isn't given, and nor is what follows from it. Any error in HSE06's gap passes into these energies. This capture is at the level (0/−1), 1.18 eV above the valence-band top and 1.96 eV below the conduction-band bottom. That isn't among the levels above, since the state at a charge of 0 misses being stable by 0.28 eV where it comes nearest. In that state, with one unpaired electron and 60% of the atoms' spin on one O, it has 5 O at 1.81 to 2.03 Å, where V had 5 O at 1.58 to 2.02 Å.", "With the Fermi level near enough to the valence-band top its energy is below zero, so it would form until it had pushed the Fermi level back.", "With two or more holes, this defect may have a lower structure than the search found, since two O atoms can then bond, and not every pair was tried. So the values that this is likeliest to change aren't given, and the others are for the structures that were found.", "The remaining notes are on the crystal's structure and ground state.", "The crystal's relaxation began in space group P-1 with 14 atoms in the primitive cell, and ended within 0.03 Å of the higher symmetry of space group C2/m.", "The crystal lies 15 meV per atom above another structure of this formula, one from our own calculations in space group P4/n."]}, "run_times": {"this_property": ["Our DFT code, r²SCAN single point, 2 runs (7 atoms): 4 s (120 k-points) and 8 s (480 k-points) on 4 vCPUs (AMD EPYC).", "Our DFT code, r²SCAN single point with band energies, 3 runs (7 atoms): from 4 s (192 k-points, bands at 4 k-points) to 7 s (120 k-points, bands at 165 k-points) on 4 vCPUs, summing to 16 s.", "Our DFT code, HSE06 single point with band energies (7 atoms, 120 k-points, bands at 3 k-points): 30 s on 16 vCPUs (AMD EPYC).", "Our DFT code, r²SCAN DFPT Γ-point phonons, permittivity and Born charges with their ground state (7 atoms, 200 k-points, further k-points of its own for the field's response): 40 s on 4 vCPUs (Intel Xeon 6975P-C).", "pydefect, finite-size charge corrections, 20 runs: 2 to 3 s each on 4 vCPUs, summing to 43 s.", "Our DFT code, r²SCAN+rVV10 single point, 6 runs (70 atoms, 1 k-point): from 17 s to 2.1 min (spin-polarised) on 4 vCPUs (Intel Xeon), summing to 7.3 min.", "Our DFT code, r²SCAN+rVV10 single point with band energies (7 atoms, 192 k-points, bands at 4 k-points): 4 s on 4 vCPUs (Intel Xeon).", "Its runs, timed or not, include those on the perfect crystal, and any on an element, but not those behind its hull of competing phases."]}}